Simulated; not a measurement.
{"material": "amorphous Si₀.₆Ho₀.₄O₁.₈ on Si", "family": "amorphous insulators on silicon, germanium and other cubic channels", "design": {"channel": "Si", "host": "Si", "guest": "Ho", "share": 0.4, "nitrogen": 0}, "what": "one cell of amorphous Si₀.₆Ho₀.₄O₁.₈", "formula": "Ho16O72Si24", "method": "Quenched from the melt with the learned potential PET-MAD, which also gave the vibrations, and relaxed with its cell in r²SCAN (our DFT code). The gap with vibrations is from one snapshot, so its difference from the gap at rest is noisy. A gap is at Γ. It passes over one filled level for every 20 anions, and up to as many empty ones that are spread over fewer than ten atoms. The optical permittivity is from r²SCAN in VASP.", "check_against_measurements": {"summary": "This method failed its check, against internal photoemission from one group on 12 channels and photoemission from seven groups on silicon. Between channels, a change in the insulator's conduction edge over the channel's valence edge was 0.68 eV off (root mean square), where 0.5 was allowed and predicting no change gives 0.70. A change of insulator was 0.69 eV off for electrons, against 0.64, and 0.87 for holes, against 0.92. Without silica, both were about twice as far off as predicting no change. Against internal photoemission, the conduction edges of insulators other than silica lay 0.5 eV too low on silicon, on average, and 0.5 eV too high on germanium. Barriers for holes were 0.7 eV too high on average, and Al₂O₃'s and HfO₂'s on silicon 0.9 to 2.3 eV too high. Nine of the alloy channels weren't compared, SiGe among them. The channel's gap, which the barrier for electrons subtracts, is unchecked, as are the density, the permittivity and the bonds.", "properties": {}}, "known_limit": "Where our DFT code holds a lanthanide's 4f shell in the core, it uses pslibrary's PAW files with an added f projector. That projector was set by agreement with VASP, so a repeat in VASP isn't wholly independent.", "caveats": ["The learned potential treated Ho as Y. DFT has Ho with its 4f shell in the core, so the edges leave out any 4f levels.", "By our own rule, a cell is partly crystallised if its cations' strongest Bragg peak is over half a perfect crystal's. Glassy ones have 0.15 to 0.4 of it, and some lie between.", "The hybrid's gaps of these glasses can miss those of real films by about 2 eV either way. Silica's is 9.9 eV against a measured 8.9 (Afanas'ev and Stesmans, 2000)."], "quench_ps": 14.1, "partly_crystallised": false, "density_g_cm3": 4.652, "optical_permittivity_zz": 2.745, "gap_ev": {"r2scan": 4.929, "hse06": 6.005, "dielectric_dependent_pbe0": 7.863, "dielectric_dependent_pbe0_with_vibrations": 7.718}, "cations": {"Ho": {"anions_around": 6.375, "median_bond_angstrom": 2.289}, "Si": {"anions_around": 4.042, "median_bond_angstrom": 1.629}}, "largest_force_left_ev_angstrom": 0.037, "structure_from_learned_potential": {"lattice_angstrom": [[11.752, 0.0, 0.0], [0.0, 11.752, 0.0], [0.0, 0.0, 11.752]], "sites_fractional": [["O", 0.8022, 0.84, 0.9006], ["O", 0.2088, 0.2426, 0.3034], ["O", 0.6878, 0.1677, 0.3522], ["Si", 0.6585, 0.7306, 0.607], ["O", 0.1343, 0.5424, 0.2111], ["Si", 0.2753, 0.0777, 0.6059], ["Si", 0.6781, 0.5311, 0.2638], ["O", 0.2781, 0.9419, 0.5601], ["Si", 0.4297, 0.042, 0.2657], ["O", 0.3744, 0.4077, 0.9176], ["O", 0.3704, 0.9778, 0.1489], ["O", 0.2127, 0.5621, 0.9919], ["O", 0.5672, 0.2524, 0.9865], ["O", 0.4457, 0.9483, 0.8138], ["O", 0.034, 0.2192, 0.1202], ["Si", 0.7279, 0.7324, 0.3848], ["Ho", 0.5452, 0.2898, 0.3629], ["Si", 0.7718, 0.156, 0.2469], ["O", 0.6032, 0.1296, 0.6588], ["Si", 0.2207, 0.6079, 0.1283], ["O", 0.7141, 0.4388, 0.1704], ["Ho", 0.6779, 0.4729, 0.5723], ["Ho", 0.1247, 0.8907, 0.6853], ["Si", 0.8928, 0.0376, 0.6215], ["O", 0.9412, 0.7169, 0.0342], ["O", 0.1872, 0.0724, 0.7127], ["O", 0.9495, 0.0164, 0.0549], ["O", 0.1822, 0.744, 0.5492], ["Ho", 0.1847, 0.9086, 0.2275], ["O", 0.0099, 0.3981, 0.401], ["O", 0.5518, 0.4923, 0.7928], ["O", 0.6516, 0.4662, 0.383], ["Ho", 0.5199, 0.1152, 0.8307], ["O", 0.4052, 0.7675, 0.513], ["O", 0.0235, 0.8782, 0.8375], ["O", 0.7734, 0.6347, 0.2893], ["Si", 0.052, 0.6972, 0.5094], ["O", 0.9918, 0.8723, 0.2216], ["Ho", 0.4105, 0.2827, 0.0867], ["O", 0.9162, 0.1408, 0.7111], ["O", 0.5568, 0.6319, 0.5722], ["Ho", 0.9747, 0.6463, 0.2087], ["O", 0.0488, 0.6462, 0.7943], ["O", 0.2896, 0.8987, 0.9645], ["O", 0.1546, 0.3865, 0.8534], ["Si", 0.8298, 0.3708, 0.1357], ["Si", 0.9857, 0.4332, 0.5286], ["Ho", 0.1565, 0.5176, 0.7116], ["Ho", 0.0849, 0.3546, 0.2329], ["O", 0.4881, 0.1593, 0.4766], ["O", 0.1688, 0.7363, 0.1204], ["O", 0.0984, 0.0384, 0.3421], ["Si", 0.5039, 0.2145, 0.6086], ["O", 0.8555, 0.4448, 0.5698], ["Si", 0.4891, 0.6768, 0.4565], ["Si", 0.6948, 0.2068, 0.0073], ["O", 0.7818, 0.8529, 0.3704], ["O", 0.3506, 0.6006, 0.1682], ["O", 0.3079, 0.0427, 0.3356], ["O", 0.7187, 0.6676, 0.0146], ["O", 0.7931, 0.8639, 0.1183], ["O", 0.0168, 0.9992, 0.5701], ["O", 0.6241, 0.857, 0.5863], ["O", 0.4609, 0.1711, 0.227], ["Si", 0.3694, 0.8444, 0.8562], ["Ho", 0.9449, 0.9355, 0.4083], ["O", 0.5645, 0.5874, 0.2094], ["O", 0.5563, 0.3376, 0.5536], ["O", 0.2575, 0.7966, 0.7866], ["O", 0.5246, 0.9731, 0.3295], ["O", 0.9324, 0.4599, 0.1457], ["Si", 0.0541, 0.116, 0.0409], ["O", 0.2161, 0.153, 0.5077], ["Ho", 0.627, 0.0187, 0.4827], ["O", 0.2335, 0.3562, 0.0746], ["Si", 0.2377, 0.4241, 0.9567], ["O", 0.8424, 0.9366, 0.7025], ["O", 0.3677, 0.1258, 0.9739], ["Si", 0.8109, 0.7672, 0.0169], ["O", 0.9781, 0.7782, 0.5919], ["O", 0.4424, 0.4039, 0.2386], ["O", 0.8464, 0.2722, 0.2338], ["O", 0.7942, 0.3062, 0.0166], ["Si", 0.8932, 0.9463, 0.1614], ["O", 0.2562, 0.8147, 0.3566], ["O", 0.855, 0.0422, 0.2562], ["Ho", 0.5951, 0.6474, 0.8814], ["O", 0.3875, 0.1344, 0.6561], ["Si", 0.4352, 0.4186, 0.7839], ["O", 0.1742, 0.045, 0.0728], ["O", 0.4229, 0.5801, 0.3842], ["O", 0.0151, 0.7215, 0.3816], ["O", 0.7546, 0.6797, 0.5137], ["O", 0.0612, 0.371, 0.6308], ["Si", 0.4417, 0.5404, 0.2508], ["Ho", 0.0798, 0.2233, 0.7498], ["Si", 0.3081, 0.0187, 0.0302], ["Ho", 0.8742, 0.0204, 0.8672], ["O", 0.0376, 0.1368, 0.9073], ["Ho", 0.8906, 0.7548, 0.7556], ["O", 0.8178, 0.0481, 0.5075], ["O", 0.4451, 0.7388, 0.8982], ["O", 0.589, 0.7307, 0.3781], ["O", 0.7034, 0.1379, 0.1282], ["O", 0.4729, 0.2894, 0.7451], ["Si", 0.2022, 0.1275, 0.3716], ["Ho", 0.1203, 0.7507, 0.9291], ["O", 0.7065, 0.6843, 0.7279], ["O", 0.7136, 0.1155, 0.9054], ["Si", 0.2839, 0.8213, 0.4866], ["O", 0.3351, 0.4773, 0.7111], ["O", 0.0522, 0.5643, 0.5479]]}, "structure_after_r2scan": {"lattice_angstrom": [[11.703, -0.067, -0.049], [-0.067, 11.352, -0.277], [-0.049, -0.277, 12.005]], "sites_fractional": [["O", 0.7979, 0.8243, 0.9008], ["O", 0.2208, 0.2576, 0.309], ["O", 0.6832, 0.1734, 0.3507], ["Si", 0.6638, 0.7372, 0.602], ["O", 0.1354, 0.5497, 0.2131], ["Si", 0.2704, 0.0889, 0.6053], ["Si", 0.677, 0.5309, 0.2584], ["O", 0.269, 0.9493, 0.5567], ["Si", 0.4279, 0.0398, 0.2624], ["O", 0.3754, 0.4038, 0.9197], ["O", 0.3637, 0.9691, 0.1488], ["O", 0.2128, 0.5634, 0.9967], ["O", 0.5685, 0.2503, 0.9838], ["O", 0.4334, 0.9474, 0.8015], ["O", 0.0343, 0.2179, 0.1279], ["Si", 0.7301, 0.7382, 0.3828], ["Ho", 0.5354, 0.2912, 0.3653], ["Si", 0.765, 0.1603, 0.2456], ["O", 0.603, 0.1286, 0.655], ["Si", 0.2207, 0.614, 0.1303], ["O", 0.7124, 0.4377, 0.1619], ["Ho", 0.6878, 0.4795, 0.5559], ["Ho", 0.1263, 0.8884, 0.6866], ["Si", 0.8861, 0.0283, 0.6291], ["O", 0.9456, 0.7164, 0.035], ["O", 0.1823, 0.0825, 0.7092], ["O", 0.9475, 0.0099, 0.0562], ["O", 0.1844, 0.7448, 0.5434], ["Ho", 0.1822, 0.9159, 0.2315], ["O", 0.016, 0.3738, 0.4046], ["O", 0.5518, 0.5038, 0.8105], ["O", 0.6522, 0.4652, 0.3743], ["Ho", 0.5214, 0.1141, 0.8225], ["O", 0.4061, 0.7807, 0.507], ["O", 0.0235, 0.8737, 0.8364], ["O", 0.7751, 0.6372, 0.287], ["Si", 0.054, 0.6907, 0.5097], ["O", 0.9888, 0.8734, 0.2266], ["Ho", 0.4145, 0.2822, 0.084], ["O", 0.91, 0.1337, 0.7239], ["O", 0.5581, 0.637, 0.5644], ["Ho", 0.9767, 0.6545, 0.2093], ["O", 0.0465, 0.6316, 0.8044], ["O", 0.2856, 0.8907, 0.9572], ["O", 0.1553, 0.3852, 0.8533], ["Si", 0.8315, 0.3704, 0.1344], ["Si", 0.9932, 0.4216, 0.5281], ["Ho", 0.1609, 0.5156, 0.7126], ["Ho", 0.0892, 0.3588, 0.2382], ["O", 0.4865, 0.1602, 0.4787], ["O", 0.1666, 0.7447, 0.1217], ["O", 0.0969, 0.0534, 0.345], ["Si", 0.5067, 0.2204, 0.6105], ["O", 0.8623, 0.4444, 0.563], ["Si", 0.4905, 0.6845, 0.4541], ["Si", 0.6936, 0.1989, 0.0073], ["O", 0.781, 0.8644, 0.371], ["O", 0.3509, 0.6077, 0.17], ["O", 0.3065, 0.0479, 0.333], ["O", 0.721, 0.6528, 0.0147], ["O", 0.7904, 0.8588, 0.1181], ["O", 0.0099, 0.9892, 0.575], ["O", 0.6269, 0.8665, 0.586], ["O", 0.4605, 0.1707, 0.2241], ["Si", 0.365, 0.8378, 0.8477], ["Ho", 0.9437, 0.9542, 0.4067], ["O", 0.5642, 0.5915, 0.2099], ["O", 0.5596, 0.3453, 0.5558], ["O", 0.2516, 0.7811, 0.7813], ["O", 0.5218, 0.9708, 0.3255], ["O", 0.9346, 0.4637, 0.1501], ["Si", 0.0526, 0.1127, 0.0431], ["O", 0.2187, 0.1672, 0.5089], ["Ho", 0.6266, 0.0215, 0.4781], ["O", 0.2359, 0.352, 0.0707], ["Si", 0.2393, 0.4214, 0.9577], ["O", 0.8388, 0.923, 0.7048], ["O", 0.3686, 0.1191, 0.979], ["Si", 0.8127, 0.7572, 0.017], ["O", 0.9869, 0.7607, 0.6077], ["O", 0.4412, 0.4034, 0.2364], ["O", 0.8431, 0.2776, 0.2342], ["O", 0.8009, 0.2957, 0.0169], ["Si", 0.8915, 0.9453, 0.1625], ["O", 0.2485, 0.8151, 0.3537], ["O", 0.8523, 0.0472, 0.2556], ["Ho", 0.6086, 0.6665, 0.8741], ["O", 0.3864, 0.1424, 0.6552], ["Si", 0.4389, 0.4239, 0.7931], ["O", 0.1715, 0.0391, 0.0734], ["O", 0.4212, 0.584, 0.3808], ["O", 0.0071, 0.7203, 0.3892], ["O", 0.7578, 0.6846, 0.5066], ["O", 0.0603, 0.3631, 0.6346], ["Si", 0.4409, 0.5446, 0.2489], ["Ho", 0.0706, 0.2258, 0.7609], ["Si", 0.3055, 0.0114, 0.0318], ["Ho", 0.8737, 0.0109, 0.8687], ["O", 0.0356, 0.1332, 0.9132], ["Ho", 0.8965, 0.7386, 0.7581], ["O", 0.815, 0.0521, 0.5171], ["O", 0.448, 0.74, 0.8924], ["O", 0.5909, 0.7375, 0.3788], ["O", 0.6977, 0.1356, 0.1276], ["O", 0.4853, 0.2943, 0.7476], ["Si", 0.2065, 0.1417, 0.3747], ["Ho", 0.1191, 0.7491, 0.9315], ["O", 0.7118, 0.6799, 0.714], ["O", 0.7088, 0.0998, 0.9065], ["Si", 0.2806, 0.8254, 0.4807], ["O", 0.3376, 0.4765, 0.7199], ["O", 0.0672, 0.5533, 0.5419]]}, "run_times": ["r²SCAN and HSE06 on the channel's crystal in our DFT code (8 atoms): 26 s on 16 vCPUs (Intel Xeon).", "melt, quench and vibrations of the glass with PET-MAD, 6 runs (112 atoms): 2,403 to 2,603 s each on 4 vCPUs (AMD EPYC).", "r²SCAN relaxation of the glass in our DFT code, 6 runs (112 atoms): 119 to 552 s each on 16 vCPUs (AMD EPYC, Intel Xeon).", "levels of the glass in our DFT code, once with HSE06 and twice with dielectric-dependent PBE0, 6 runs (112 atoms): 223 to 451 s each on 16 vCPUs (AMD EPYC, Intel Xeon).", "melt and quench of the insulator on the channel with PET-MAD, 10 runs (230 atoms): 1,124 to 1,231 s each on 16 vCPUs (AMD EPYC).", "r²SCAN relaxation of the stack in our DFT code, 10 runs (230 atoms): 161 to 408 s each on 16 vCPUs (AMD EPYC, Intel Xeon)."]}